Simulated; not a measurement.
{"formula": "PbN2Cl2", "space_group": "C2/m", "property": "relaxed structure and formation energy", "method": {"name": "r²SCAN+rVV10", "program": "dft", "known_error": "On layered crystals in our tests, it missed measured formation enthalpies by 0.08 eV per atom and volumes by 1.9% on average. Its competing phases and elements may have used any of our builds. Put on one zero, their energies agreed within 0.13 meV per atom in nine of ten, but about one magnetic run in fifty ended in another state."}, "notes": ["A learned potential took the relaxation's first steps, and DFT finished it. No distortion of lower symmetry was looked for, except any that an order of spins or orbitals brings, so the crystal may be unstable against one.", "The values with spin–orbit coupling rest on a further run, with no atom moved. All the others leave it out. In our tests on four compounds of Pb, formation energies lay 0.12 eV per atom below measured enthalpies on average without the coupling, and 0.03 below with it.", "The hull is built from a list of measured and predicted phases of these elements, in the same method. Most of those were relaxed by a learned potential and then loosely by DFT, which in a few left the potential's cell as it was.", "Without spin–orbit coupling, which lowers free atoms of Tl, Pb, Bi and Po, the cohesive energy is too high.", "The formation energy is relative to fcc Pb, N₂ molecules and Cl₂ molecules.", "Our list of phases has no other structure of this formula, so none was compared.", "Without spin–orbit coupling, the gap in r²SCAN+rVV10 of a halide of Tl or Pb is typically about 10% too narrow.", "With spin–orbit coupling a gap in r²SCAN+rVV10 is usually too narrow, so it needn't be nearer the real one than the gap without."], "structure": {"cell": {"a": 7.495, "b": 4.347, "c": 8.725, "beta": 99.26}, "sites": [["Pb", "2a", 0, 0, 0], ["N", "4i", 0.0468, 0, 0.458], ["Cl", "4i", 0.3658, 0, 0.1715]], "relaxed_in": "r²SCAN+rVV10", "before_relaxation": {"source": "a calculated one from the Alexandria database", "space_group": "C2/m", "cell": {"a": 7.644, "b": 4.403, "c": 9.74, "beta": 95.85}, "sites": [["Pb", "2a", 0, 0, 0], ["N", "4i", 0.0312, 0, 0.4508], ["Cl", "4i", 0.3529, 0, 0.1519]]}}, "values": {"formation_energy_eV_per_atom": -0.831, "energy_above_hull_meV_per_atom": 66, "cohesive_energy_eV_per_atom": 3.89, "band_gap_eV": 3.37, "gap_is_direct": false, "least_direct_gap_eV": 3.98, "density_g_per_cm3": 3.62, "volume_Å3_per_atom": 28.05, "magnetic_order": "none", "formation_energy_with_spin_orbit_eV_per_atom": -0.767, "band_gap_with_spin_orbit_eV": 2.88, "least_direct_gap_with_spin_orbit_eV": 3.49, "dimensions_of_bonding": 2, "is_polar": false, "nearest_neighbours_Å": {"N–N": 1.09, "Pb–Cl": 2.9}, "neighbours": {"Pb": "6 Cl (2 at 2.90 and 4 at 2.91 Å) [PbCl₆ octahedron, angles 83 to 97°]", "N": "1 N at 1.09 Å", "Cl": "3 Pb (1 at 2.90 and 2 at 2.91 Å)"}, "lowest_mixture_of_other_formulas": [{"formula": "PbCl2", "space_group": "Pnma", "share_of_atoms": 0.6, "formation_energy_eV_per_atom": -1.464, "structure_is_from": "the Materials Project"}, {"formula": "N2", "space_group": "P4_2/mnm", "share_of_atoms": 0.4, "formation_energy_eV_per_atom": -0.047, "structure_is_from": "the Materials Project"}], "energy_above_that_mixture_meV_per_atom": 66}, "notes_on_the_results": {"notes": ["Through its 6 Cl, Pb shares edges with 6 Pb. That count leaves out N.", "The strongest bonds, judged by their lengths, form layers and separate N₂ groups, and the shortest contact between those is N–Cl at 3.42 Å.", "No moments survive from a start with parallel spins.", "The band gap is indirect, from a point near k = (0, 0.67, 0) to the zone-boundary point k = (0, 0, 0.5). The least direct gap lies at the zone-boundary point k = (0, 0, 0.5). Here k is in the reciprocal axes of the conventional cell."]}, "run_times": {"relaxation_and_ground_state": ["The learned potential PET-MAD, first guess at the structure, which DFT may not use (5 atoms): 15 s on 4 vCPUs (AMD EPYC).", "r²SCAN+rVV10 single point, 2 runs (5 atoms): 9 s (60 k-points, spin-polarised) and 9 s (50 k-points) on 4 vCPUs (Intel Xeon).", "r²SCAN+rVV10 relaxation, 2 runs (5 atoms): 15 s (72 k-points, 2 steps) and 18 s (60 k-points, 11 steps) on 4 vCPUs (Intel Xeon).", "r²SCAN+rVV10 relaxation (5 atoms, 288 k-points, 2 steps): 7 s on 16 vCPUs (Intel Xeon).", "r²SCAN+rVV10 single point with band energies, 3 runs (5 atoms, 72 k-points): from 6 s (bands at 8 k-points) to 35 s (bands at 133 k-points) on 4 vCPUs (Intel Xeon), summing to 49 s.", "r²SCAN+rVV10+SOC single point with band energies (5 atoms, 50 k-points, bands at 12 k-points): 15 s on 4 vCPUs (Intel Xeon).", "r²SCAN+rVV10+SOC single point with band energies (5 atoms, 50 k-points, with a search for the band edges over many further k-points): 7 s on 16 vCPUs (Intel Xeon).", "Together these used 12 vCPU-minutes."]}}